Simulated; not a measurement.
{"formula": "Ba4SnF10", "space_group": "I4/m", "property": "refractive index and optical absorption", "method": {"name": "r²SCAN by independent particles, moved to HSE06's gap, without excitons, local fields, phonons or spin–orbit coupling", "program": "dft", "known_error": "In our tests on 54 crystals with direct gaps over 1.2 eV, it missed the refractive index measured below the gap by 3% on average, while Abbe numbers were about a quarter too high, and absorption near the edge was often only half the measured."}, "notes": ["The onsets rest on HSE06's gap, which is too narrow in such halides, and leave out excitons, which lower a real edge and so take back part of that error. In our tests on five, that gap lay from 1.5 eV under the measured edge of absorption to 0.3 above it.", "Coordinates of k are in the reciprocal axes of the conventional cell.", "The remaining notes are on the crystal's structure and ground state.", "The gap of a halide in r²SCAN is typically 25 to 35% too narrow, by our tests."], "caution": "Some of these results are doubtful; see the notes after them.", "structure": {"cell": {"a": 9.671, "c": 6.123}, "sites": [["Ba", "8h", 0.2023, 0.3993, 0], ["Sn", "2a", 0, 0, 0], ["F", "4d", 0, 0.5, 0.25], ["F", "16i", 0.097, 0.1936, 0.2411]], "relaxed_in": "r²SCAN", "starting_structure": "a calculated one from the Alexandria database"}, "values": {"refractive_index_at_long_wavelengths": 1.59, "electronic_permittivity": 2.53, "refractive_index_at_589_nm": 1.61, "birefringence_at_long_wavelengths": 0.0, "birefringence_at_589_nm": 0.001, "abbe_number": 48, "onset_of_direct_absorption_at_1_per_μm_eV": 6.16, "onset_above_band_gap_eV": 0.16, "onset_of_direct_absorption_at_10_per_μm_eV": 6.17, "direct_absorption_at_589_nm_per_μm": 0, "efficiency_of_an_ideal_solar_cell_0.5_μm_thick_by_direct_absorption_percent": 0.0}, "ground_state": {"method": "r²SCAN", "program": "dft", "energy_above_hull_meV_per_atom": 53, "magnetic_order": "none"}, "notes_on_the_results": {"notes": ["Every transition is moved up by 0.92 eV, which makes the least direct gap 6.16 eV, as in HSE06. The band gap in HSE06 is 6.00 eV, and without phonons nothing is absorbed between the two.", "The transition across r²SCAN's least direct gap, at the zone-boundary point k = (0.5, 0, 0.5), is allowed: its Kane energy 2|p|²/m is 1.65 eV, as a mean over polarisations (0.33 across c and 4.3 along c).", "Up to 13 eV, the mean ε₂, smoothed by 0.1 eV, has peaks of 2.9 at 6.4 eV, 1.9 at 9.2 eV, 1.1 at 10.6 eV and 3.7 at 12.2 eV.", "Spin–orbit coupling, which is left out, narrows the least direct gap by 0.09 eV, and may move the onsets by as much."]}, "run_times": {"this_property": ["HSE06 single point with band energies (15 atoms, 3×3×3 k-mesh, bands at 6 k-points): 21 s on 16 vCPUs (AMD EPYC).", "r²SCAN single point with independent-particle optics, 2 runs (15 atoms, 81 k-points): 18 s (1 k-point for the optics, 54 empty bands) and 16 min (76 empty bands, k·p interpolation between the k-points) on 4 vCPUs (AMD EPYC).", "Together these used 70 vCPU-minutes."]}}